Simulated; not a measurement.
{"formula": "SrAuSi3", "space_group": "I4mm", "property": "sound speeds, the Debye temperature, and rough estimates of the thermal conductivity", "method": {"name": "Christoffel's equation for sound, starting from the crystal as relaxed in BLYP", "program": "dft", "run_in": "BLYP", "by_quantity": ["Debye temperature, longitudinal speed of sound, transverse speed of sound: BLYP, from the elastic constants"], "in_general": "The elastic constants, from strained cells in the ground state's own method, give the speeds and the Debye temperature. Cahill's model gives the conductivity of a glass, and Slack's formula a rough one for the crystal, with no scattering calculated and the anharmonicity guessed from Poisson's ratio. In our test on 51 measured crystals, with r²SCAN's elastic constants, Slack's was typically off by a factor of 2.6, either way. The ground state's own program gives the stresses. Our own scripts fit the elastic constants to them, and apply the published formulas."}, "values": {"longitudinal_sound_speed_of_a_polycrystal_in_km/s": 4.22, "shear_sound_speed_of_a_polycrystal_in_km/s": 2.25, "Debye_mean_of_the_sound_speeds_in_km/s": 2.51, "highest_sound_speed_in_any_direction_in_km/s": 4.37, "lowest_sound_speed_in_any_direction_in_km/s": 1.87, "acoustic_impedance_of_a_polycrystal_in_MRayl": 24.5, "Debye_temperature_from_the_elastic_constants_in_K": 270, "least_lattice_thermal_conductivity_at_300_K_by_Cahill's_model_in_W/(m_K)": 0.6, "lattice_thermal_conductivity_at_300_K_by_Slack's_formula_in_W/(m_K)": null}, "structure": {"cell": {"a": 4.552, "c": 10.171}, "sites": [["Sr", "2a", 0, 0, 0], ["Au", "2a", 0, 0, 0.3679], ["Si", "2a", 0, 0, 0.6245], ["Si", "4b", 0, 0.5, 0.2445]], "relaxed_in": "BLYP", "starting_structure": "a calculated one from the Materials Project"}, "notes_on_the_results": {"notes": ["Sound, from the elastic constants by the DFT code's BLYP: in a polycrystal 4.22 km/s lengthwise and 2.25 in shear, from a bulk modulus of 64.4 GPa, a shear modulus of 29.4 GPa and a density of 5.81 g/cm³. Its acoustic impedance is 24.5 MRayl.", "The three waves' speeds in km/s are 4.03, 2.53 and 2.13 along a; 4.26, 2.53 and 2.53 along c. Over all directions they range from 1.87 to 4.37.", "Debye temperature: 270 K, from a mean speed of 2.51 km/s, which is over the single crystal's directions and weights the slowest waves most.", "Cahill's model gives 0.60 W/(m K) at 300 K for the conductivity that its lattice would have as a glass, which is roughly the least that it could have.", "In BLYP it is a metal, whose electrons carry and scatter heat, so Slack's estimate is left out."]}, "run_times": {"this_calculation": ["BLYP relaxation in a fixed cell for the elastic constants, 4 runs (5 atoms, 15×15×15 k-mesh): from 16 s (3 steps) to 54 s (6 steps) on 16 vCPUs (AMD EPYC), summing to 2.6 min."]}}